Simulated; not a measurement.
{"formula": "Rb2CeBr4Cl2", "space_group": "C2/m", "property": "refractive index and optical absorption", "method": {"name": "r²SCAN+rVV10 by independent particles, moved to HSE06's gap, without excitons, local fields, phonons or spin–orbit coupling", "program": "dft", "known_error": "In our tests on 54 crystals with direct gaps over 1.2 eV, it missed the refractive index measured below the gap by 3% on average, while Abbe numbers were about a quarter too high, and absorption near the edge was often only half the measured."}, "notes": ["r²SCAN+rVV10 misplaces the f levels of Ce, so the transitions from or to them are unreliable.", "The onsets share the error of HSE06's gap. In our three tests on gaps that end in an empty f level, HSE06 without spin–orbit coupling lay 0 to 1.1 eV above the measured optical gap.", "The remaining notes are on the crystal's structure and ground state.", "The gap of a halide in r²SCAN+rVV10 is typically 25 to 35% too narrow, by our tests."], "caution": "Some of these results are doubtful; see the notes after them.", "values": {"refractive_index_at_long_wavelengths": 1.87, "electronic_permittivity": 3.49, "refractive_index_at_589_nm": 1.97, "refractive_index_at_589_nm_by_polarisation": {"at 41° from c": 1.91, "at 36° from a": 1.98, "along b": 2.03}, "birefringence_at_long_wavelengths": 0.078, "birefringence_at_589_nm": 0.122, "abbe_number": null, "onset_of_direct_absorption_at_1_per_μm_eV": 2.83, "onset_above_band_gap_eV": 0.23, "onset_of_direct_absorption_at_10_per_μm_eV": 2.9, "direct_absorption_at_589_nm_per_μm": 0, "efficiency_of_an_ideal_solar_cell_0.5_μm_thick_by_direct_absorption_percent": 6.2}, "structure": {"cell": {"a": 12.725, "b": 7.667, "c": 6.165, "beta": 95.27}, "sites": [["Rb", "4i", 0.3384, 0, 0.7243], ["Ce", "2a", 0, 0, 0], ["Br", "8j", 0.0981, 0.2605, 0.7773], ["Cl", "4i", 0.1606, 0, 0.2911]], "relaxed_in": "r²SCAN+rVV10", "starting_structure": "a calculated one from the Alexandria database"}, "ground_state": {"method": "r²SCAN+rVV10", "program": "dft", "energy_above_hull_meV_per_atom": 4, "magnetic_order": "none"}, "notes_on_the_results": {"notes": ["Every transition is moved up by 1.20 eV, which makes the least direct gap 2.65 eV, as in HSE06. The band gap in HSE06 is 2.60 eV, and without phonons nothing is absorbed between the two.", "The transition across r²SCAN+rVV10's least direct gap, at Γ, is forbidden or nearly so: its Kane energy 2|p|²/m is under 0.01 eV. No transition at that point up to 3.0 eV higher has a mean Kane energy of 1 eV.", "The polarisations' onsets lie close together: their spread, from where one reaches 1 per μm to where all do, is 0.05 eV.", "Up to 10 eV, the mean ε₂, smoothed by 0.1 eV, has peaks of 2.1 at 3.4 eV, 1.4 at 5.1 eV, 1.2 at 5.7 eV and 3.1 at 6.9 eV.", "The mean index rises by 0.1289 from 656 to 486 nm, for an Abbe number of 7.5, which doesn't count, since the crystal absorbs at or near those wavelengths.", "Sunlight (AM1.5G) offers 5.0 mA/cm² above the band gap of 2.60 eV, of which a film 500 nm thick on a mirror, with no reflection at its front, absorbs 3.0 by direct transitions. With only the radiative loss of a perfect absorber with that gap, a film's efficiency would be 6.2%.", "Spin–orbit coupling, which is left out, narrows the band gap by 0.10 eV, and may move the onsets by as much."]}, "run_times": {"this_property": ["HSE06 single point with band energies (9 atoms, 50 k-points, bands at 5 k-points): 2.1 min on 16 vCPUs (Intel Xeon).", "r²SCAN+rVV10 single point with independent-particle optics (9 atoms, 60 k-points, 100 bands, k·p interpolation between the k-points): 27 s on 4 vCPUs (AMD EPYC).", "r²SCAN+rVV10 single point with independent-particle optics (9 atoms, 60 k-points, 1 k-point for the optics, 28 empty bands): 33 s on 4 vCPUs (AMD EPYC).", "Together these used 38 vCPU-minutes."]}}